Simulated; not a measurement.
{"formula": "Mg5ZrPd4", "space_group": "P4/mmm", "property": "orbital make-up of the electronic states", "method": {"name": "r²SCAN, with Löwdin's projections of the states", "program": "our DFT code", "known_error": "In our tests on 61 crystals, our DFT code and VASP agreed within 0.05 eV on a centre and 1 point on a share nine times in ten, but another choice of orbitals often changes a share by 10 to 60% of itself, and typically moves a centre by 0.1 eV, or by 0.3 for an early metal's d and 0.7 for a metal's p."}, "notes": ["Our DFT code projects the states on free atoms' orbitals, made orthogonal by Löwdin's method, and our own script averages over energy, so counts and shares are approximate.", "A shell's centre is the mean energy of the middle 80% of its filled states, over all its element's atoms, and its marks are the means around their 10% and 90% points. Its count includes its share of the bonds, so a formally empty shell has one too.", "Energies are from the Fermi level, and states are counted down to −12 eV, or −17 for Zr 4d. A shell may have gaps between its marks, so its centre is a mean and needn't be a level. Weight in a distant band can pull a mark far out, and the centre too.", "Densities of states are of both spins, and are converged to about 5%, except beside narrow peaks and in dips. Those at the Fermi level are averaged over about 0.1 eV, so beside a steep edge they take in its tail."], "caution": "Some of these results are doubtful; see the notes after them.", "structure": {"cell": {"a": 3.11, "c": 17.632}, "sites": [["Mg", "1a", 0, 0, 0], ["Mg", "2g", 0, 0, 0.1847], ["Mg", "2g", 0, 0, 0.3677], ["Zr", "1d", 0.5, 0.5, 0.5], ["Pd", "2h", 0.5, 0.5, 0.0925], ["Pd", "2h", 0.5, 0.5, 0.2763]], "relaxed_in": "r²SCAN", "starting_structure": "a calculated one from the Alexandria database"}, "values": {"filled_shells": {"Zr 4d": {"electrons_per_atom": 3.4, "centre_eV": -1.21, "lower_mark_eV": -2.8, "upper_mark_eV": -0.3}, "Pd 4d": {"electrons_per_atom": 9.7, "centre_eV": -3.24, "lower_mark_eV": -4.4, "upper_mark_eV": -2.2}}, "states_at_the_fermi_level_per_eV_per_atom": 0.41, "mean_states_per_eV_per_atom_in_ranges_from_the_fermi_level": {"−1.5 to 0 eV": 0.4, "−0.3 to 0 eV": 0.45, "0 to 0.3 eV": 0.42, "0 to 1.5 eV": 0.39}, "shares_at_the_fermi_level_percent": {"Zr 4d": 28, "Pd 4d": 17, "the rest": 55}, "states_at_the_fermi_level_per_eV_per_atom_of_its_element": {"Zr 4d": 1.17, "Pd 4d": 0.18}}, "ground_state": {"method": "r²SCAN", "program": "our DFT code", "energy_above_hull_meV_per_atom": 46, "magnetic_order": "antiferromagnetic"}, "notes_on_the_results": {"notes": ["Within 1.5 eV of the Fermi level the density of states, per eV and atom and averaged over about 0.1 eV, is highest (0.55) at −0.35 eV. Within 1.5 eV of the Fermi level it is lowest (0.29) at +1.20 eV.", "The rest of the states lies in shells that aren't named, such as most elements' outer s, or in no orbital, as between the atoms. At the Fermi level it is so large that the named shells are a poor description. Most metals' empty p shells aren't projected on, so their neighbours' counts and shares take in part of that weight.", "The remaining notes are on the crystal's structure and ground state.", "DFT often gives a metal weak moments that the real one lacks, so this one's may not be real.", "In its magnetic order, a distortion strains the crystal by up to 0.6% and shifts atoms by up to 0.03 Å, which is averaged out in the structure that is given."]}, "run_times": {"this_property": ["Our DFT code, r²SCAN single point with density of states, 2 runs (40 atoms, 99 k-points, 504-point k-mesh for the density of states, spin-polarised): 5.7 to 7.3 min each on 16 vCPUs (AMD EPYC)."]}}